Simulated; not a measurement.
{"formula": "Ce4Sb3", "space_group": "I-43d", "property": "magnetic ground state among collinear orders", "method": {"name": "r²SCAN+rVV10", "program": "dft", "known_error": "On compounds of Ce, Yb and the actinides in our tests, it told rightly whether a magnet has a net moment or is an antiferromagnet in 29 of 41, and gave moments to 30 of 43 that have no magnetic order."}, "notes": ["The moments are spins alone, and a site's is that within a sphere whose radius is about 0.4 of its atom's shortest bond.", "The values with spin–orbit coupling rest on a further run, with no atom moved and the spins started along c. All the others leave it out. A small change in Ce's spin doesn't show that the coupling matters little.", "The polarisation is averaged over about 0.1 eV.", "r²SCAN leaves the 4f electron of trivalent Ce at the Fermi level, which can make an insulator a metal. A partly filled 4f shell has several states in r²SCAN, and a calculation can end in one that is up to 0.1 eV per atom above the lowest.", "r²SCAN+rVV10 can give a metal moments that are too large, or that the real one lacks, and can choose the wrong order.", "The moment on Ce is the spin alone, without the orbital moment, which opposes the spin and is usually larger."], "caution": "Some of these results are doubtful; see the notes after them.", "structure": {"cell": {"a": 9.579}, "sites": [["Ce", "16c", 0.0721, 0.0721, 0.0721], ["Sb", "12a", 0.375, 0, 0.25]], "relaxed_in": "r²SCAN+rVV10", "starting_structure": "a calculated one from the Materials Project"}, "values": {"magnetic_order": "ferromagnetic", "kind_of_order_is_decided_in_this_method": false, "net_moment_μB_per_formula_unit": 6.94, "magnetisation_T": 0.37, "site_moments_μB": {"Ce": 1.32, "Sb": -0.05}, "spin_polarisation_at_fermi_level_percent": 71, "with_spin_orbit": {"sizes_of_spin_moments_μB": {"Ce": 1.31}, "net_spin_moment_μB_per_formula_unit": 6.9}, "without_it_on_the_same_k_points": {"sizes_of_spin_moments_μB": {"Ce": 1.32}, "net_spin_moment_μB_per_formula_unit": 6.94}, "list_of_orders": [{"order": "parallel spins", "energy_meV_per_magnetic_atom": 0}, {"order": "spins opposed in 1/3 of the Ce–Ce pairs at 3.68 Å and half at 4.15 Å", "energy_meV_per_magnetic_atom": 54}, {"order": "spins opposed in 1/3 of the Ce–Ce pairs at 3.68 Å and 3/4 at 4.15 Å", "energy_meV_per_magnetic_atom": 54}, {"order": "spins opposed in 2/3 of the Ce–Ce pairs at 3.68 Å and none at 4.15 Å", "energy_meV_per_magnetic_atom": 67}, {"order": "spins opposed in all of the Ce–Ce pairs at 3.68 Å and half at 4.15 Å", "energy_meV_per_magnetic_atom": 77}]}, "measured": ["The measured ordered moment of its Ce atoms is about 1.24 μB, at 2 K, by neutron diffraction (Nirmala et al., Journal of Magnetism and Magnetic Materials, 2008). In Ce the orbital moment opposes the spin and is often the larger, so the measured moment can't be compared with a calculated spin, and any nearness of the two is chance. The order that was measured isn't listed here, so this moment says nothing for or against the calculated order.", "An ordered moment that is measured by neutrons includes the orbital part, and in an antiferromagnet is lowered by zero-point fluctuations of the spins, while a calculated one is the spin within a sphere."], "ground_state": {"method": "r²SCAN+rVV10", "program": "dft", "energy_above_hull_meV_per_atom": 0}, "notes_on_the_results": {"notes": ["By their coarse meshes of k-points, the list's energies can be several meV off.", "The magnetic order is undecided, since the states that were compared may fill their orbitals differently. The values are for the one that ends lowest.", "This is the lowest state found from eight collinear starts. The list's distances and energies, per Ce, are from rougher runs with fewer k-points, on the structure relaxed from parallel spins. With the two compared states relaxed and with the full k-points, the best other state lies 53 meV per Ce higher. The list leaves out further states, from +102 up.", "In our runs on such 4f spins, the parallel order and the best opposed one mostly lie within a few meV, so a difference this large probably comes from another filling of the 4f orbitals. So the order is in doubt.", "It isn't a half-metal: the minority spin has a gap of 0.92 eV, but the Fermi level lies 0.12 eV above it."]}}